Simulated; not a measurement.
{"formula": "Mg14GaSb", "space_group": "P-6m2", "property": "Bader charges", "method": {"name": "r²SCAN, with Bader's analysis of the density", "program": "our DFT code", "known_error": "In our tests on over 100 crystals, our DFT code's and VASP's mean charges of an element differed by 0.01 e in the median, and by about 0.3 e at most, in perchlorates, where our DFT code's match a calculation with all the electrons."}, "notes": ["Sites are numbered by element in the order of the structure's list, and are given only where an element's atoms differ by 0.05 e or more.", "A Bader charge is not an oxidation state: in a salt it's usually smaller, and in an alloy it also counts how the atoms share the space.", "Our own script averages the atoms' charges, and gives any maximum of the density on a bond between two like atoms of a non-metal or metalloid to those atoms.", "Electrons between the atoms, as in an electride, count as an atom's unless the density has a maximum there.", "The values leave out spin–orbit coupling."], "caution": "The crystal's structure or ground state is in some doubt; see the notes after the results.", "values": {"mean_charges_e": {"Mg": 0.96, "Ga": -2.81, "Sb": -2.76}, "charges_of_unlike_sites_e": {"Mg1": 0.82, "Mg2": 0.94, "Mg3": 0.92, "Mg4": 1.03}, "mean_basin_volumes_Å3": {"Mg": 12.7, "Ga": 47.1, "Sb": 51.0}, "electrons_outside_the_atoms_per_formula_unit": 7.83}, "structure": {"cell": {"a": 6.287, "c": 10.297}, "sites": [["Mg", "2g", 0, 0, 0.2503], ["Mg", "3j", 0.8343, 0.1657, 0], ["Mg", "3k", 0.8336, 0.1664, 0.5], ["Mg", "6n", 0.4999, 0.5001, 0.2445], ["Ga", "1c", "1/3", "2/3", 0], ["Sb", "1d", "1/3", "2/3", 0.5]], "relaxed_in": "r²SCAN", "starting_structure": "a calculated one from the Materials Project"}, "ground_state": {"method": "r²SCAN", "program": "our DFT code", "energy_above_hull_meV_per_atom": 68, "magnetic_order": "none"}, "notes_on_the_results": {"notes": ["The density has maxima away from the nuclei, whose 7.83 electrons per formula unit belong to no atom.", "The basins leave out 22% of the cell, where the density is under 0.001 electrons per bohr³ or belongs to no atom.", "The remaining notes are on the crystal's structure and ground state.", "Learned potentials relaxed some other structures of this formula and put them higher, and DFT didn't calculate them, so one may still be lower."]}, "run_times": {"this_property": ["Our DFT code, r²SCAN single point with Bader charges (16 atoms, 847 k-points): 18 s on 16 vCPUs (AMD EPYC)."]}}